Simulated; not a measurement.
{"formula": "HgBeSe2", "space_group": "Pna2_1", "property": "point defect", "of": {"defect": "interstitial Hg"}, "method": {"name": "r²SCAN supercell at one k-point, searched from several starting structures in PBEsol, corrected for its size, and set against HSE06's band edges", "program": "VASP 6.6.1, with our DFT code for the band edges and the permittivity, and pydefect 0.10.1 for the correction"}, "notes": ["Charges from +2 to −2 were calculated, in a supercell of 48 atoms whose images lie 9.5 Å apart. There, at one mean-value k-point, away from Γ, VASP relaxed eleven defect structures with PBEsol, and then, with r²SCAN, the best at each charge that the defect held. A relaxation stops, often at its first step in the second functional, once it is predicted to gain under 4 meV more in the first or 8 meV in the second, and that gain is counted. One that runs out of steps may have up to 50 meV left. The size correction (after Kumagai and Oba) uses a static permittivity of 13.3 to 14.6 by axis.", "The remaining notes are on the crystal's structure and ground state.", "The gap in r²SCAN is typically 20 to 30% too narrow, by our tests.", "With spin–orbit coupling a gap in r²SCAN is usually too narrow, so it needn't be nearer the real one than the gap without."], "caution": "Some of these results are doubtful; see the notes after them.", "structure": {"cell": {"a": 6.797, "b": 8.027, "c": 6.567}, "sites": [["Hg", "4a", 0.0879, 0.1249, 0], ["Be", "4a", 0.0712, 0.6256, 0.0068], ["Se", "4a", 0.0536, 0.5962, 0.6653], ["Se", "4a", 0.1103, 0.1527, 0.5978]], "relaxed_in": "r²SCAN", "starting_structure": "a calculated one from the Alexandria database"}, "values": {"host_band_gap_eV": 1.92, "stable_charges": null, "transition_levels": [{"charges": "+2/+1", "above_valence_band_eV": null, "below_conduction_band_eV": null}, {"charges": "+1/0", "above_valence_band_eV": null, "below_conduction_band_eV": null}, {"charges": "0/-1", "above_valence_band_eV": 1.84, "below_conduction_band_eV": 0.08}], "formation_energy_with_fermi_level_at_valence_band_top_eV": {"+2": 0.2, "+1": null, "0": 3.16, "-1": 5.0, "-2": 6.98}, "formation_energy_with_fermi_level_in_mid_gap_eV": null, "growth_for_these_energies": {"favours_the_defect": "most", "chemical_potentials_from_elements_at_0_K_eV": {"Hg": 0.0}, "in_equilibrium_with": ["the phases into which the crystal would decompose, in its place", "elemental Hg"]}, "opposite_growth": {"chemical_potentials_from_elements_at_0_K_eV": {"Hg": -0.52}, "in_equilibrium_with": ["the phases into which the crystal would decompose, in its place", "elemental Se", "solid HgSe from the Materials Project"], "adds_to_formation_energy_eV": 0.52}, "unpaired_electrons": {"+2": 0, "+1": 1, "0": 0, "-1": 1}}, "ground_state": {"method": "r²SCAN", "program": "our DFT code", "energy_above_hull_meV_per_atom": 30, "magnetic_order": "none"}, "notes_on_the_results": {"notes": ["Aligned by the mean electrostatic potential, HSE06's valence-band top lies 0.29 eV below r²SCAN's, and its conduction-band bottom 0.18 eV above r²SCAN's, whose gap is 1.45 eV with the supercell's settings. These values leave out spin–orbit coupling, which narrows the ground state's gap by 0.10 eV. Unless it is said below, a deep level stays put while those edges move, so its depth changes by that edge's shift.", "The charges' crossing (+2/0) lies 1.48 eV above the valence-band top.", "At a charge of +2, it has 2 Se at 2.48 Å and 1 Hg at 2.79 Å, and one Hg atom has moved 1.3 Å away from it. At a charge of 0, it has 2 Be at 2.61 to 2.92 Å, 3 Hg at 2.76 to 3.17 Å and 5 Se at 2.78 to 3.06 Å. At a charge of −1, with one unpaired electron and 51% of the atoms' spin on two Hg and one Se, it has 2 Hg at 2.66 to 2.88 Å, 1 Be at 2.73 Å and 5 Se at 2.89 to 3.24 Å, and one Hg atom has moved 1.3 Å away from it. At a charge of +1 the defect has the localised electron. 28% of its orbital is on one Hg, with 40% in all on four Se nearby. The Hg's 2 bonds to Se, of 2.47 Å, lengthen by between 0.15 and 0.42 Å. The angle between those two bonds closes from 162° to 120°.", "These energies put the crystal 30 meV per atom above its competing phases of other formulas, so it is taken as level with them, which narrows the chemical potentials' range or fixes them.", "The following capture's numbers are only for information, and aren't settled, since the energy of one of its two charges isn't. At a charge of +1 the defect can capture a hole from the valence-band top, which frees 1.32 eV. The atoms then move, by 18.8 amu^½ Å in mass-weighted distance, and give 0.63 eV to phonons, so the emission peaks at 0.69 eV. Of that relaxation, 0.06 eV is the correction for the cell's size, mostly for the ions' polarisation beyond it. The motion and its forces are only those within the cell. By the forces that set off that motion, the phonons' mean energy is 17 meV, and so the Huang–Rhys factor is 36. That makes the band 0.25 eV wide at half its height in the cold, and 0.43 eV at 300 K. The two states' parabolas cross 0.19 eV up, which is the classical barrier to capture without light. Any error in HSE06's gap passes into these energies.", "At a charge of +1 the electron is loosely trapped. In our tests such ones came out up to 1.1 eV deeper than in HSE06, so that charge's energy and levels aren't settled. That charge may be the lowest in mid-gap, so the energy there isn't settled.", "These numbers aren't settled, and are only for information. The charges that came out stable are +2, +1, 0 and −1. With the Fermi level at the valence-band top, the formation energy came out at 1.51 eV at a charge of +1. A localised carrier's energy is from an orbital of the distorted cell without it, and moves with its band edge from r²SCAN to HSE06. Counted from the valence-band top, the runs put the level (+2/+1) at 1.32 eV and the level (+1/0) at 1.64 eV. In mid-gap the formation energy came out at 2.11 eV.", "At a charge of −2, where it isn't stable, the last carriers may be the band's own, which only so small a cell holds near the defect. The level (0/−1) lies inside r²SCAN's own conduction band, and would leave the gap if it moved with that edge to HSE06's. The level (0/−1) lies so near the conduction-band bottom that the charge −1 may not be stable. Each charge's spin was chosen at a k-point that splits degenerate levels, and in PBEsol unless another came close there, so a higher one may be the true one. Only its likeliest places were calculated, so a lower one may have been missed. Only the nearest neighbours are listed, so longer bonds may be left out."], "on_the_method": {"known_error": "This sort of defect wasn't checked systematically, but donors' levels deeper than 0.1 eV were 0.4 eV from measured ones on average, and anion vacancies' 0.6 eV; formation energies were 0.5 eV off for Schottky and Frenkel pairs, nearly all in halides, and a like calculation of neutral oxygen vacancies was 0.8 eV off."}}, "run_times": {"this_property": ["Our DFT code, r²SCAN single point (16 atoms, 36 k-points): 16 s on 4 vCPUs (AMD EPYC).", "Our DFT code, HSE06 single point (16 atoms, 54 k-points): 5.3 min on 16 vCPUs (Intel Xeon).", "Our DFT code, r²SCAN single point with band energies (16 atoms, 54 k-points, bands at 4 k-points): 27 s on 4 vCPUs (AMD EPYC).", "Our DFT code, r²SCAN DFPT Γ-point phonons, permittivity and Born charges with their ground state (16 atoms, 72 k-points, further k-points of its own for the field's response): 3.0 min on 16 vCPUs (AMD EPYC).", "pydefect, finite-size charge corrections, 18 runs: 2 to 5 s each on 4 vCPUs, summing to 46 s.", "Its runs, timed or not, include those on the perfect crystal, and any on an element, but not those behind its hull of competing phases."]}}